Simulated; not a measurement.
{"formula": "InPuCl4", "space_group": "C2/c", "property": "magnetic ordering temperature, exchange couplings and magnons", "method": {"name": "r²SCAN+U (U = 1 eV on Pu) fit to collinear orders' energies, with a classical Monte Carlo", "program": "The DFT code and UppASD 6.0.2", "known_error": "Our tests had too few crystals with such spins to give its error."}, "notes": ["These values belong to the calculated collinear order, which may well not be the real one, and another order would have others.", "The couplings are from the energies of collinear orders, with the relaxed crystal held. 14 runs were made, in cells of up to 24 atoms. The k-meshes have 15 to 30 points.", "The Curie–Weiss temperature is much rougher than an ordering temperature, and can have the wrong sign where couplings compete.", "With the same couplings, quantum spins S would have mean-field and Curie–Weiss temperatures (S + 1)/S times as large as these classical ones.", "With a U the couplings and magnons may still be too strong. Classical spins order too low, which can hide that in the temperature.", "The remaining notes are on the crystal's structure and ground state.", "With spin–orbit coupling a gap in r²SCAN+U is usually too narrow, so it needn't be nearer the real one than the gap without.", "r²SCAN+U can choose the wrong magnetic order, or give one to a crystal that really has none."], "caution": "Some of these results are doubtful; see the notes after them.", "structure": {"cell": {"a": 16.493, "b": 6.735, "c": 7.302, "beta": 107.74}, "sites": [["In", "4e", 0, 0.2436, 0.25], ["Pu", "4c", 0.25, 0.25, 0], ["Cl", "8f", 0.0969, 0.0913, 0.9699], ["Cl", "8f", 0.1876, 0.4188, 0.6418]], "relaxed_in": "r²SCAN+U (U = 1 eV on Pu)", "starting_structure": "a calculated one from the Alexandria database"}, "values": {"curie_temperature_K": null}, "ground_state": {"method": "r²SCAN+U", "program": "dft", "energy_above_hull_meV_per_atom": 39, "magnetic_order": "ferromagnetic", "kind_of_order_is_decided_in_this_method": false}, "notes_on_the_results": {"notes": ["Because of the f moments of Pu, none of the figures below is given as a value.", "They are fitted to E = −Σ J e·e over pairs of unit vectors, so a positive J favours parallel spins. There are 6 couplings, out to 8.9 Å, which take in those of longer bonds. Of the couplings, 2 are too small to tell from none, and taken as none. The fit misses the energies by 0.01 meV per spin, where those energies span 2.4 meV per spin. The spins are Pu 5.0 μB, by the orders' net moments. Spin–orbit coupling is left out, and the functional describes the f moments of Pu badly, so what follows may be far from the truth.", "The chief couplings in meV, each with the first atom's number of such neighbours: Pu–Pu +0.59 (4 at 4.97 Å), +0.02 (2 at 7.30 Å), +0.02 (2 at 7.94 Å), −0.02 (2 at 8.91 Å).", "All of one atom's couplings add up to: Pu +2.40 meV.", "In the model this order is stable against every small turn, so no spiral, canting or other order lies lower.", "In a classical Monte Carlo (UppASD) it orders at 3.9 K, against 9.3 K in mean field. In one direction its order has next to no stiffness, since its layers or chains are hardly coupled or since couplings cancel, and a lone layer or chain of such spins never quite orders. So the Monte Carlo's figure is only an estimate: the temperature at which the order spreads across the finite sample that was simulated, or across one of its layers. Whether and where the real crystal orders would depend on its anisotropy and on quantum fluctuations, which are left out. The Curie–Weiss temperature is +9.3 K for these classical spins.", "Magnons, by UppASD's linear spin-wave theory without anisotropy: their band is 1.9 meV wide, and some spins twist almost freely, at least in one direction, so no stiffness is given for the long waves.", "The remaining notes are on the crystal's structure and ground state.", "The ground state's moments on plutonium are the spins alone, without the orbital moments that spin–orbit coupling brings. The real moments on plutonium, and their order, may be quite different, or they may vanish.", "The magnetic order is undecided, since the lowest states are too close to rank with confidence.", "The gap depends on the order: in r²SCAN+U and on the same k-points, another state, with opposed spins and no net moment, has a gap that is 0.08 eV wider."]}, "run_times": {"this_property": ["r²SCAN+U single point, 12 runs (24 atoms, spin-polarised): from 17 s to 96 s (both of those: 18 k-points) on 16 vCPUs, summing to 13 min.", "r²SCAN+U single point, 2 runs (12 atoms, 30 k-points, spin-polarised): 62 to 80 s each on 4 vCPUs (Intel Xeon).", "UppASD, classical Heisenberg Monte Carlo temperature scan with the model's ground state and spin waves (2 spins and 10 couplings per cell, supercells of some thousands of spins): 29 s on 16 vCPUs (Intel Xeon).", "Together these used 3.6 vCPU-hours."]}}